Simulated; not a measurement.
{"formula": "RbZnNpS3", "space_group": "Cmcm", "property": "Mössbauer parameters", "of": {"nucleus": "237Np"}, "method": {"name": "r²SCAN+rVV10", "program": "dft", "known_error": "In our tests its isomer shifts missed 6 measured ones by 6 mm/s on average, of a range of 92."}, "notes": ["The parameters are for atoms at rest. They are calculated with harder PAW data than usual. Velocities are for the γ ray of 59.54 keV. The coupling is eQVzz, for the ground level's tabulated quadrupole moment Q of +3886 mb (Stone, IAEA, INDC(NDS)-0833, 2021).", "The isomer shift is against NpAl₂, from the density at the nucleus by a straight line that is fitted to the measured shifts of 6 sites. So few sites, of which only one is in a metal, make the known error itself unsure. The one of Np(VI) was missed by 16 mm/s when it was left out of the fit. We haven't compared this nucleus's calculated couplings with measured ones.", "Spin–orbit coupling is left out, which can move the gradients at and beside Np. In our tests it moved some heavy elements' by next to nothing, and Bi's in Bi₂Se₃ by over half.", "The gradients are those of the magnetic state, whose order, uneven filling of the orbitals or slight distortion can give a site a gradient or an asymmetry that the structure's symmetry forbids.", "The remaining notes are on the crystal's structure and ground state.", "A partly filled 5f shell has several states in r²SCAN, and a calculation can end in one that is up to 0.1 eV per atom above the lowest, with another gap and another ranking of the magnetic orders.", "The ground state's moments on neptunium are the spins alone, without the orbital moments that spin–orbit coupling brings. The real moments on neptunium, and their order, may be quite different, or they may vanish.", "r²SCAN puts the filled 5f levels of neptunium too high and the empty ones too low, so the real gap may be much wider than r²SCAN's.", "With spin–orbit coupling a gap in r²SCAN+rVV10 is usually too narrow, so it needn't be nearer the real one than the gap without.", "r²SCAN+rVV10 can choose the wrong magnetic order, or give one to a crystal that really has none."], "values": {"sites": {"Np": {"isomer_shift_mm_per_s": 23, "quadrupole_coupling_mm_per_s": null}}}, "structure": {"cell": {"a": 4.071, "b": 14.415, "c": 10.798}, "sites": [["Rb", "4c", 0, 0.2594, 0.25], ["Zn", "4c", 0, 0.5406, 0.25], ["Np", "4a", 0, 0, 0], ["S", "4c", 0, 0.9436, 0.25], ["S", "8f", 0, 0.376, 0.5689]], "relaxed_in": "r²SCAN+rVV10", "starting_structure": "a calculated one from the Alexandria database"}, "ground_state": {"method": "r²SCAN+rVV10", "program": "dft", "energy_above_hull_meV_per_atom": 17, "magnetic_order": "antiferromagnetic"}, "notes_on_the_results": {"notes": ["At Np the calculation gives a quadrupole coupling eQVzz of +30.29 mm/s, from Vzz = +15.5 at 75° to its shortest bond (to S) and η = 0.64, with Vzz in 10²¹ V/m².", "No quadrupole coupling is given as a value, since the f shell may be partly filled, and this calculation can't be relied on for which of its orbitals are filled.", "No hyperfine field is given, since at Np it usually comes mostly from the 5f electrons' orbital moment, which needs spin–orbit coupling."]}, "run_times": {"this_property": ["r²SCAN+rVV10 single point with electric field gradients, with its SCF unconverged (24 atoms, 72 k-points, spin-polarised, 800 eV cutoff): 19 min on 16 vCPUs (Intel Xeon).", "r²SCAN+rVV10 single point with electric field gradients (24 atoms, 72 k-points, spin-polarised, 800 eV cutoff): 12 min on 16 vCPUs (Intel Xeon).", "Together these used 8.2 vCPU-hours."]}}